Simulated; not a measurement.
{"title": "The binding of Si–C pairs in Mo", "host": {"structure": "body-centred cubic", "space_group": "Im-3m (229)", "sites_in_the_supercell": 108, "its_shortest_side_Å": 13.4}, "method": "Plane-wave PAW DFT in VASP 6.6.1, at 0 K and with no zero-point energy, in one periodic supercell of the ideal crystal. The learned potential PET-MAD proposed starts, and r²SCAN relaxed them. PBEsol and RPBE are single points on those structures, scaled to each one's own volume, and might themselves prefer others. All three share r²SCAN's corrections for a denser k-mesh and for elastic images. Relaxations were at a fixed lattice, at 420 eV on a 2×2×2 Γ-centred mesh. The pairs' began shaken, and any symmetry that they nearly ended with was then made exact. The guests' values are from final single points at 500 eV, on a 3×3×3 Γ-centred mesh, with Gaussian smearing of 0.2 eV extrapolated to none. The denser mesh is 5×5×5 Γ-centred, with r²SCAN's density held, so VASP warns of its stress and forces, which aren't used. The potential relaxed 37 placings of the pair, and r²SCAN 5 of those: the nearest few, and the potential's lowest. So a lower form, or a bound one further apart, can have been missed. Of the forms that the potential's lowest led to, 2 lay over 0.12 eV above r²SCAN's lowest at the relaxations' settings, and went no further. Sites are compared without the correction for images, with a replaced atom going to the bulk. No run with a guest had spin.", "definitions": "A binding energy is the total energy of the two lone guests' cells, less that of the pair's cell and the perfect one, so it's positive where they attract. It's corrected for each cell's elastic energy with its periodic images, by point dipoles in an anisotropic continuum, from r²SCAN's stresses and stiffness in all three methods. Each guest is on the site that r²SCAN found lowest for it alone, of those listed as tried, and may shift in a pair. Only the lowest place of each sort is given, and another, such as a second kind of void, can lie within 0.03 eV. The host lacks only the atoms that the guests replace. No further vacancy, antisite or third guest takes part, and nothing precipitates, though any of those may lie far lower. Spins are collinear, with no spin–orbit coupling. A relaxation volume is that by which the free crystal would swell, and a moment is that in the atom's own sphere. A guest's neighbours are the host's atoms up to 0.35 Å beyond its nearest. A lone guest's offset of under 0.1 Å from its site may only be left from a shaken start.", "lab_check": "Pairs of a substitutional and an interstitial guest missed our mark against measurements. For O with Ti, V and Ta in Nb, r²SCAN binds too weakly by 0.19, 0.14 and 0.24 eV (27, 25 and 80%), so its mean error is 37% of their mean binding, where the mark was 30%. The signs and the order are right. Those measurements (Lauf and Altstetter, Acta Metall. 27, 1979) rest on a model of trapping in alloys of a few per cent. No other host, and no interstitial but O, was checked.", "known_errors": "The cell's size is probably the largest error. Going from 108 to 256 atoms moved r²SCAN's binding energy of the closest pair by 0.004 eV (2%) for Al–Al in Cu and 0.005 (10%) for Cu–Cu in Al, but by 0.08 (48%) for Ti–O in Al, whose greatest fell by 0.06 (60%). So one of under about 0.1 eV may be the cell's, even where the methods agree. Relaxing at the coarser settings can leave 0.02 eV, which is 20% of a weak binding of 0.1 eV. In five cases, denser meshes moved r²SCAN's by up to 0.024 eV (at most 14% of a case's largest), and the other two methods', with the shared correction, by up to 0.04 (at most 42%). In two, a higher cutoff with harder datasets moved them by up to 0.008 eV (5%). Those tests moved a lone guest's relaxation volume by up to 1.3 Å³ (20%). A harder search with the same potential, from another seed, found no lower pair in 6 of 6 cases. All these tests were in Al or Cu, but for one of the self-consistent mesh in Mo. Halving the smearing moves a binding energy by 0.005 eV on average (5% of a weak one), and by up to 0.025. No second code has repeated these values.", "host's_volume_per_atom_Å³": {"r²SCAN": 15.7, "PBEsol": 15.36, "RPBE": 16.04}, "lone_guests_in_r²SCAN": {"Si": {"site": "in place of Mo", "neighbours_Å": "8 Mo at 2.74", "off_its_site_Å": 0.0, "Bader_charge": -0.55, "relaxation_volume_Å³": -3.1, "principal_elastic_dipoles_eV": [-5.3, -5.3, -5.3]}, "C": {"site": "between the sites", "other_sites_tried_eV_above_it": {"off-centre in a vacancy of Mo": 1.43}, "neighbours_Å": "2 Mo at 1.95, 4 Mo at 2.18", "Bader_charge": -1.49, "relaxation_volume_Å³": 8.7, "principal_elastic_dipoles_eV": [8.5, 8.5, 27.2]}}, "pairs": [{"distance_Å": 1.82, "binding_energy_eV": {"r²SCAN": 0.668, "PBEsol": 0.638, "RPBE": 0.575}, "of_which_the_corrections_eV": {"for_images": -0.029, "to_the_densest_mesh": -0.074}, "r²SCAN": {"shared_neighbours": 0, "change_in_relaxation_volume_Å³": -2.2, "host's_largest_move_Å": 0.26, "Si": {"neighbours_Å": "4 Mo at 2.56, 1 Mo at 2.77", "off_its_site_Å": 0.4, "Bader_charge": 0.38}, "C": {"neighbours_Å": "1 Mo at 2.00, 4 Mo at 2.19", "Bader_charge": -1.9}}}, {"distance_Å": 2.4, "binding_energy_eV": {"r²SCAN": -0.746, "PBEsol": -0.732, "RPBE": -0.695}, "of_which_the_corrections_eV": {"for_images": -0.014, "to_the_densest_mesh": -0.037}, "r²SCAN": {"shared_neighbours": 0, "change_in_relaxation_volume_Å³": 0.8, "host's_largest_move_Å": 0.35, "Si": {"neighbours_Å": "2 Mo at 2.67, 4 Mo at 2.73", "off_its_site_Å": 0.11, "Bader_charge": -0.28}, "C": {"neighbours_Å": "2 Mo at 1.93, 3 Mo at 2.16", "Bader_charge": -1.46}}}, {"distance_Å": 3.54, "binding_energy_eV": {"r²SCAN": 0.097, "PBEsol": 0.102, "RPBE": 0.09}, "of_which_the_corrections_eV": {"for_images": -0.014, "to_the_densest_mesh": -0.036}, "r²SCAN": {"shared_neighbours": 2, "change_in_relaxation_volume_Å³": 0.0, "host's_largest_move_Å": 0.38, "Si": {"neighbours_Å": "4 Mo at 2.72, 2 Mo at 2.75, 2 Mo at 2.78", "off_its_site_Å": 0.03, "Bader_charge": -0.53}, "C": {"neighbours_Å": "2 Mo at 1.95, 2 Mo at 2.17, 2 Mo at 2.19", "Bader_charge": -1.49}}}], "greatest_binding_energy_of_these_eV": {"r²SCAN": 0.668, "PBEsol": 0.638, "RPBE": 0.575}, "the_methods'_agreement": {"the_closest_form": "attracts in r²SCAN, PBEsol and RPBE", "each_method's_lowest_form": "attracts in r²SCAN, PBEsol and RPBE", "methods_that_prefer_another_form_than_r²SCAN's_by_over_0.02_eV": "none"}, "pairing_constant": {"about": "The number of pairs over the product of the lone guests' numbers, all three counted per host atom, in a dilute solution at equilibrium. It's summed over the listed forms that bind, each by its number of orientations, and has no vibrational or magnetic entropy, so it's good only to an order of magnitude at best. It's less sure where a lone guest rattles on its site, as F does in Cu, whose 24 orientations could as well count as one. The guests may not move fast enough to reach it.", "log10_at_100_°C": {"r²SCAN": 9.3, "PBEsol": 8.9, "RPBE": 8.1}, "log10_at_400_°C": {"r²SCAN": 5.3, "PBEsol": 5.1, "RPBE": 4.6}}, "atoms_near_r²SCAN's_lowest_pair_Å": "Si 0.00 0.00 0.00; C 0.00 -1.82 0.00; Mo 0.00 -3.82 0.00; Mo -1.54 -1.95 1.54; Mo 1.54 -1.95 -1.54; Mo 1.54 -1.95 1.54; Mo -1.54 -1.95 -1.54; Mo 1.60 1.21 1.60; Mo -1.60 1.21 1.60; Mo -1.60 1.21 -1.60; Mo 1.60 1.21 -1.60; Mo 0.00 2.77 0.00; Mo 3.16 -0.38 0.00; Mo -3.16 -0.38 0.00; Mo 0.00 -0.38 3.16; Mo 0.00 -0.38 -3.16", "doubts": ["Some of these results are doubtful; see the notes after them."], "notes_on_the_results": {"doubts": ["r²SCAN's binding energy is still +0.10 eV in the farthest form, so further shells, and the guests' periodic images, may matter too."]}, "run_times": ["a reference's energy against its size, by r²SCAN in VASP (1 atoms): 62 s on 32 vCPUs (AMD EPYC).", "a reference's energy against its size, by PBEsol in VASP (1 atoms): 46 s on 32 vCPUs (AMD EPYC).", "a reference's energy against its size, by RPBE in VASP (1 atoms): 48 s on 32 vCPUs (AMD EPYC).", "a relaxation by r²SCAN at the quick settings, in VASP, 11 runs (108 to 109 atoms): 2,053 to 13,450 s each on 32 vCPUs (AMD EPYC, Intel Xeon).", "the strained host, for its stiffness, by r²SCAN in VASP, 6 runs (1 atoms): 311 to 1,766 s each on 32 vCPUs (AMD EPYC).", "tests of the perfect cell for a distortion and a moment, by r²SCAN in VASP (108 atoms): 12,443 s on 32 vCPUs (AMD EPYC).", "a single point by r²SCAN at the final settings, and on a denser mesh with its density held, in VASP, 7 runs (108 to 109 atoms): 2,986 to 14,588 s each on 32 vCPUs (AMD EPYC, Intel Xeon).", "a search with the learned potential PET-MAD, 6 runs: 36 to 102 s each on 8 vCPUs (AMD EPYC, Intel Xeon).", "a single point by PBEsol at the final settings, in VASP, 6 runs (108 to 109 atoms): 833 to 1,583 s each on 32 vCPUs (AMD EPYC, Intel Xeon).", "a single point by RPBE at the final settings, in VASP, 6 runs (108 to 109 atoms): 1,072 to 2,560 s each on 32 vCPUs (AMD EPYC, Intel Xeon)."]}